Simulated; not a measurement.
{"formula": "V2S3", "space_group": "P2_1/m", "property": "altermagnetism and spin splitting", "method": {"name": "r²SCAN", "program": "dft", "known_error": "Its classing of a given order agreed with a second analysis for all 137 antiferromagnets in our tests, so it is as sure as the calculated order and structure."}, "notes": ["In the calculated order, spins are opposed in all of the V1–V2 pairs at 3.06 Å and in none of the V2–V2 pairs at 3.08 Å. An element's sites are numbered as they come in the structure. The real crystal's pattern can be another.", "The remaining notes are on the crystal's structure and ground state.", "r²SCAN can choose the wrong magnetic order, or give one to a crystal that really has none."], "caution": "The crystal's structure or ground state is in some doubt; see the notes after the results.", "values": {"is_altermagnet": false, "largest_spin_moment_within_a_sphere_μB": 1.62}, "structure": {"cell": {"a": 5.979, "b": 3.475, "c": 8.516, "beta": 102.98}, "sites": [["V", "2e", 0.115, 0.25, 0.1429], ["V", "2e", 0.2905, 0.25, 0.5097], ["S", "2e", 0.5176, 0.25, 0.3217], ["S", "2e", 0.7473, 0.25, -0.0015], ["S", "2e", 0.961, 0.25, 0.6541]], "relaxed_in": "r²SCAN", "starting_structure": "a calculated one, made by putting other elements into a structure from the Materials Project or the Crystallography Open Database and relaxing it with the learned potential PET-OMat"}, "ground_state": {"method": "r²SCAN", "program": "dft", "energy_above_hull_meV_per_atom": 18, "magnetic_order": "antiferromagnetic"}, "notes_on_the_results": {"notes": ["It isn't an altermagnet, since a translation takes one spin's atoms to the other's, which makes the two spins' bands the same at every k-point. None of the orders that were searched is one.", "The remaining notes are on the crystal's structure and ground state.", "Calculated moments can open a gap as narrow as this crystal's in one that is really a metal, as r²SCAN's do in TaSe₂, though a real gap may also be wider."]}}